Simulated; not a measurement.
{"formula": "Ca4AlSi3", "space_group": "Pmm2", "property": "optical response and colour of a metal", "method": {"name": "r²SCAN", "program": "dft", "known_error": "In our tests on 21 metals, its reflectance near 633 nm missed the measured one by 4 percentage points in the median, but by 19 to 28 in copper, TiN and AuAl₂, and in an earlier test by 38 in VN."}, "notes": ["The spectrum is that of independent particles, without local fields or spin–orbit coupling. The free electrons' damping isn't calculated, but taken as 0.1 eV. The transitions between bands are smeared by 0.1 eV, and their lifetimes, which would smooth peaks and dips, are left out.", "A reflectance is a flat surface's at normal incidence, and the colour is that of its mirror reflection in daylight. They and ε are means over polarisations. The film is free-standing and has that mean ε, and the sunlight is AM1.5G. The sphere is far smaller than the wavelength, and a value for a range is a mean over photon energy. The dip is the lowest clear local minimum from 390 to 750 nm, and its place is only rough.", "The lowest plasmon is taken as the first energy at which ε₁ rises through zero with an ε₂ under 2, or under 5 if that zero is sharp. The strongest peak of energy loss can lie far higher. Over 8 eV ε₁ often grazes zero, so the plasmon can be many eV wide, and another zero could have counted. Its energy hasn't been tested against measurement."], "values": {"unscreened_plasma_energy_of_free_electrons_eV": 2.42, "least_unscreened_plasma_energy_over_polarisations_eV": 0.7, "polarisation_of_plasmon_and_onset": "along b", "lowest_plasmon_eV": 13.06, "interband_onset_eV": null, "reflectance_percent": {"450 nm": 42, "550 nm": 42, "633 nm": 39, "650 nm": 39}, "permittivity_at_633_nm": {"ε1": 7.3, "ε2": 11}, "dip_in_reflectance": {"wavelength_nm": 390, "reflectance_percent": 40}, "interband_ε2": {"0.5 eV": 5.0, "0.75 eV": 5.3, "1 eV": 9.1, "1.25 eV": 11, "1.5 eV": 12, "2 eV": 11, "3 eV": 12, "5 eV": 6.9}, "colour_CIELAB": {"L*": 70, "a*": -4, "b*": -1, "C*": 4}, "sunlight_absorbed_by_an_opaque_piece_percent": 59, "daylight_through_a_10_nm_film_percent": 33, "width_of_hyperbolic_range_eV": 0.4, "absorption_of_a_small_sphere_in_water_um2_per_um3": {"400 to 700 nm": 14, "700 to 1350 nm": 5.5}, "mean_interband_ε2_from_800_to_2500_nm": 8.6}, "structure": {"cell": {"a": 4.031, "b": 4.534, "c": 10.891}, "sites": [["Ca", "1a", 0, 0, 0], ["Ca", "1b", 0, 0.5, 0.4884], ["Ca", "1c", 0.5, 0, 0.2696], ["Ca", "1d", 0.5, 0.5, 0.7744], ["Al", "1a", 0, 0, 0.6953], ["Si", "1b", 0, 0.5, 0.1995], ["Si", "1c", 0.5, 0, 0.5578], ["Si", "1d", 0.5, 0.5, 0.0681]], "relaxed_in": "r²SCAN", "starting_structure": "a guess, made by putting other elements into a known structure and scaling its cell"}, "ground_state": {"method": "r²SCAN", "program": "dft", "energy_above_hull_meV_per_atom": 11, "magnetic_order": "none"}, "notes_on_the_results": {"notes": ["The free electrons' plasma energy is 2.42 eV (2.5 along a, 3.3 along b and 0.7 along c). The plasmon is given for light polarised along b, where the crystal conducts best. That polarisation's ε₁ first rises through zero at 0.88 eV, but with an ε₂ of 6.1 that is too damped to count as a plasmon. The lowest zero that is sharp, or has little loss, is the plasmon at 13.06 eV.", "Up to 8 eV, the mean ε₂ of the transitions between bands has local peaks of 14 at 1.7 eV and 15 at 2.4 eV. For light polarised along b, the ε₂ of the transitions between bands is already over 1 at 0.3 eV, the lowest energy that is looked at, so no onset is given. A clear window, in which it stays under 1 just above the plasmon, is looked for only where the plasmon lies under 5 eV.", "At 633 nm, by axis, ε is 2.5 + 19i along a, 5.2 + 5.9i along b and 14 + 8.3i along c. Depending on the polarisation, it reflects 51% along a, 27% along b and 38% along c, a contrast of 24 points.", "The absorption of a small sphere of it in water has no strong, clear peak between 0.5 and 5 eV, but rises to 74 μm² per μm³ by 5 eV. The sphere's plasmon needs ε₁ near −3.5 and a small ε₂.", "From 0.3 eV, the lowest energy that is looked at, to 0.70 eV the crystal is hyperbolic: ε₁ is negative for one polarisation and positive for another, and in both larger in size than ε₂. The loss matters least at 0.40 eV, where ε is −15 + 12i along a, −51 + 18i along b and 21 + 5.3i along c. Its upper end is set by the negative ε₁, and just beyond it ε is −7.4 + 7.6i along b."]}, "run_times": {"this_property": ["r²SCAN single point with independent-particle optics (8 atoms, 288 k-points, 144-point k-mesh for the optics, 104 bands, k·p interpolation between the k-points): 55 s on 4 vCPUs (AMD EPYC)."]}}